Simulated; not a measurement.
{"series": "Loss of OMe from MMe(OMe)2 as a radical, in the gas", "what_changes": "the central atom, M", "about": "These values are gathered from the members' own records, and the series may have further members that aren't given here. A pair of members is compared in the methods that have both. The methods disagree on it if two put it in opposite orders, each by more than any stated margin, and it's otherwise too close to tell if one is within that margin. Signs are counted likewise. A percentage is null where the mean size is within the margin. Agreement between methods doesn't show that they're right.", "quantities": [{"quantity": "the reaction's enthalpy at 298 K, in kJ/mol", "methods_and_checks": ["Single points, in Gaussian bases, on PBE0-D3(BJ) structures, with shared vibrational and spin–orbit terms. CCSD(T) is in a triple-zeta basis, with MP2's correction to quadruple zeta. A member may never have been made. The check that follows covers only the members that are marked as within it. On 36 measured main-group bond enthalpies (nearly all to H, halogens or alkyls, and none of them to Ga or In), ωB97M-V is off by a mean of 10 kJ/mol (3.1%), and passes the marks that were set beforehand."], "members": [{"member": "BMe(OMe)2", "ωB97M-V": 560.9, "PBE0-D3(BJ)": 533.4, "r²SCAN-D4": 524.1, "ωB97M(2)": 562.0, "CCSD(T)": 563.0}, {"member": "AlMe(OMe)2", "ωB97M-V": 481.1, "PBE0-D3(BJ)": 448.5, "r²SCAN-D4": 448.1, "ωB97M(2)": 480.0, "CCSD(T)": 485.6}, {"member": "GaMe(OMe)2", "ωB97M-V": 370.3, "PBE0-D3(BJ)": 354.0, "r²SCAN-D4": 349.7, "ωB97M(2)": 381.7, "CCSD(T)": 388.8}, {"member": "InMe(OMe)2", "ωB97M-V": 298.9, "PBE0-D3(BJ)": 279.0, "r²SCAN-D4": 272.5, "ωB97M(2)": 306.0, "CCSD(T)": 308.2}], "agreement": {"margin": 4.0, "all methods": {"on_each_member's_sign": {"agree": 4, "disagree": 0}, "on_each_pair's_order": {"agree": 6, "disagree": 0}}, "PBE0-D3(BJ) against ωB97M-V": {"on_each_member's_sign": {"agree": 4, "disagree": 0}, "on_each_pair's_order": {"agree": 6, "disagree": 0}, "mean_difference": -24.1, "mean_absolute_difference_as_percent_of_the_mean_size": 5.6, "mean_absolute_difference_in_changes_between_members_as_percent_of_their_mean_size": 6.3}, "r²SCAN-D4 against ωB97M-V": {"on_each_member's_sign": {"agree": 4, "disagree": 0}, "on_each_pair's_order": {"agree": 6, "disagree": 0}, "mean_difference": -29.2, "mean_absolute_difference_as_percent_of_the_mean_size": 6.8, "mean_absolute_difference_in_changes_between_members_as_percent_of_their_mean_size": 6.2}, "ωB97M(2) against ωB97M-V": {"on_each_member's_sign": {"agree": 4, "disagree": 0}, "on_each_pair's_order": {"agree": 6, "disagree": 0}, "mean_difference": 4.62, "mean_absolute_difference_as_percent_of_the_mean_size": 1.2, "mean_absolute_difference_in_changes_between_members_as_percent_of_their_mean_size": 4.9}, "CCSD(T) against ωB97M-V": {"on_each_member's_sign": {"agree": 4, "disagree": 0}, "on_each_pair's_order": {"agree": 6, "disagree": 0}, "mean_difference": 8.6, "mean_absolute_difference_as_percent_of_the_mean_size": 2.0, "mean_absolute_difference_in_changes_between_members_as_percent_of_their_mean_size": 6.0}}}, {"quantity": "the length of the bond that breaks, in Å", "methods_and_checks": ["Relaxed in PBE0-D3(BJ), in the DFT code. On 33 measured gas-phase bond lengths, PBE0-D3(BJ) is off by a mean of 0.009 Å (0.5%), and passes the marks that were set beforehand."], "members": [{"member": "BMe(OMe)2", "PBE0-D3(BJ)": 1.367}, {"member": "AlMe(OMe)2", "PBE0-D3(BJ)": 1.69}, {"member": "GaMe(OMe)2", "PBE0-D3(BJ)": 1.781}, {"member": "InMe(OMe)2", "PBE0-D3(BJ)": 1.989}]}]}